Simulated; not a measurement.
{"formula": "SrLa2Ir", "space_group": "R-3m", "property": "electric field gradients and quadrupole couplings", "method": {"name": "r²SCAN", "program": "dft", "known_error": "These runs use the DFT code's usual PAW data, as the ground state did."}, "notes": ["The gradients are for atoms at rest. Vzz is the tensor's principal value of largest size. A coupling is the size of eQVzz/h, for the isotope's tabulated quadrupole moment Q (Stone, IAEA, INDC(NDS)-0833, 2021).", "Spin–orbit coupling is left out, which can move the gradients at and beside Ir. In our tests it moved some heavy elements' by next to nothing, and Bi's in Bi₂Se₃ by over half.", "The gradients are those of the magnetic state, whose order, uneven filling of the orbitals or slight distortion can give a site a gradient or an asymmetry that the structure's symmetry forbids. Where it makes a site's atoms differ, the largest is given. An NQR line leaves out the hyperfine field of that order, which would split it."], "caution": "Some of these results are doubtful; see the notes after them.", "values": {"sites": {"Sr": {"Vzz_1e21_V_per_m2": -0.96, "asymmetry": 0.0, "isotope": "87Sr", "quadrupole_coupling_size_MHz": 7.11, "highest_NQR_line_MHz": 1.18}, "La": {"Vzz_1e21_V_per_m2": 1.84, "asymmetry": 0.0, "isotope": "139La", "quadrupole_coupling_size_MHz": 9.16, "highest_NQR_line_MHz": 1.96}, "Ir": {"Vzz_1e21_V_per_m2": -3.56, "asymmetry": 0.0, "Vzz_axis": "along c", "isotope": "191Ir", "quadrupole_coupling_size_MHz": 70.3, "highest_NQR_line_MHz": 35.1}}}, "structure": {"cell": {"a": 4.254, "c": 31.107}, "sites": [["Sr", "3a", 0, 0, 0], ["La", "6c", 0, 0, 0.2146], ["Ir", "3b", 0, 0, 0.5]], "relaxed_in": "r²SCAN", "starting_structure": "a calculated one from the Alexandria database"}, "ground_state": {"method": "r²SCAN", "program": "dft", "energy_above_hull_meV_per_atom": null, "magnetic_order": "ferromagnetic", "kind_of_order_is_decided_in_this_method": false}, "notes_on_the_results": {"notes": ["By Löwdin's projections in the DFT code, Ir's d orbitals hold 8.12 electrons, and dxy + dx²−y² − (dxz + dyz)/2 − dz² is −0.03, with z along the axis of Vzz. These counts move charge from anions to cations, so they compare only between sites with like neighbours, and to about 0.03 electron. A positive imbalance makes Vzz more positive, but uneven p orbitals, which aren't counted, often outweigh it.", "The gradient at Ir is less sure than the known error says.", "At Sr and La, a coarser mesh of k-points may change the gradient by up to a quarter, or by 0.04 × 10²¹ V/m² where it is small.", "The remaining notes are on the crystal's structure and ground state.", "DFT often gives a metal weak moments that the real one lacks, so this one's may not be real.", "We don't give the energy above the hull, which is in doubt."]}, "run_times": {"this_property": ["r²SCAN single point with electric field gradients (4 atoms, 8,000 k-points, spin-polarised): 3.3 min on 16 vCPUs (Intel Xeon).", "r²SCAN single point with electric field gradients on a coarser k-mesh as a check (4 atoms, 2,646 k-points, spin-polarised): 4.2 min on 4 vCPUs (Intel Xeon).", "r²SCAN single point (4 atoms, 1,728 k-points, spin-polarised): 35 s on 16 vCPUs (AMD EPYC).", "Together these used 79 vCPU-minutes."]}}